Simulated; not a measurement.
{"series": "Guests making the same hops into vacancies of amorphous WN, in which only the guest changes", "guest": "Zn", "host": "amorphous WN", "what": "One Zn atom on a site of W, hopping into a vacancy of that site's element beside it. A real glass needn't diffuse by vacancies, which can close up, above all when it's warm.", "method": "Plane-wave PAW DFT in our DFT code, in neutral cells at the host's own lattice, with a Gaussian smearing of 0.1 eV and no vibrational terms. r²SCAN relaxed the atoms to about 0.025 eV/Å, and ran climbing-image elastic bands to 0.06, at the one k-point (¼, ¼, ¼) and without the program's default test that a top has only one unstable direction. Its energies are single points with a search for lower electronic states, on a shifted 2×2×2 mesh, with a smooth cutoff centred on 510 eV, and are extrapolated to no smearing. PBEsol and RPBE have the same structures, scaled to the host's volume in that functional, with no relaxation or search of their own, so a very low barrier can come out negative. They start from r²SCAN's state, or for a foreign guest from V to Ni afresh, with a moment on it.", "search": "The learned potential PET-MAD-S 1.6 tried 24 random vacancies, each with up to three of its nearest like atoms. 24 stayed open at both ends of a hop with a barrier, and each took its easiest such hop. r²SCAN ran 12 of them for the host's own atom, and these are among those that it confirmed. So they aren't a fair sample of all its sites, and probably favour that atom over a guest. A guest starts from that atom's band. The potential also relaxed three bowed paths for it, and r²SCAN ran the lowest that went another way, if that was about as low. Other neighbours' hops, and the vacancy's way back round the guest, weren't tried.", "definitions": "The substitution energy is that of exchanging a host atom for the guest, with both elements as reservoirs. It and the binding count from any lower state to which the host relaxed once its atom was put back (host_settled_by_eV). A vacancy's formation energy is against its own element too. The binding is positive where the guest makes the vacancy cheaper to form. The barrier is the path's top over its start. The activation over the host's own atom is the guest's barrier, less that atom's on the same hop and less the binding. An element's reference is its crystal, relaxed in each functional: hexagonal close-packed Zn; body-centred cubic W. A rate is (kT/h) exp(−barrier/kT), with that prefactor assumed, for a guest that is already at the start. It ignores the hop back, and so is no rate of diffusion. Neighbours lie within 0.45 Å of the sum of the two covalent radii. Charges and volumes are Bader's, and are null where the program warned of unstable basins at or beside the guest, and for Be, whose charges proved erratic. Moments are Hirshfeld's, and in a host that is otherwise no magnet a small one on the cell alone may be an artefact. atoms_near lists those within 3.6 Å of the guest, by their x, y and z from it in Å. band is at the one k-point, and gives each image's distance of the guest from its start in Å, and its energy in eV. Of the other bands, an unfinished one was usually stopped as too high, so its top is no saddle, and one to no well ends under 0.05 eV below its top. band's_warnings are the program's own codes. estimated_change_at_a_relaxed_volume_eV comes from the pressures and the bulk modulus, and isn't included in any value.", "lab_check": "This sort of host hasn't been checked. In metallic glasses, changes between guests in the main method's mean activation over the host's own atom missed those in measured activation energies of diffusion by 105% of their size.", "known_errors": "Sites differ, and one guest's barriers in one host scatter by a median 60% of their mean. A missed path leaves a barrier too high. Twice as many bowed paths from another seed moved 48 barriers by a mean of 0.000 eV (0.0% of their mean size). Going from the one k-point to the mesh moved 1309 barriers of voids and vacancies by a mean of 0.05 eV (5% of their mean size), and a 3×3×3 mesh then moved 16 voids' barriers by a mean of 0.02 eV (1% of their mean size). VASP's r²SCAN, on the same structures, differed from 23 barriers by a mean of 0.005 eV (0.5% of their mean size). The test of a top's order left 13 voids' barriers unchanged, 12 of them in metallic glasses. Three more, in trial cells of nitrides, gave no comparison, as the repeat found a lower start. No larger cell was tried.", "the_host": {"cells": "3 periodic cells with no surface, chosen from four or five for a low energy and no strong Bragg peak, though so small a cell can be partly ordered or demixed. Learned potentials quenched them from the melt (NEP89, under 1 GPa, at about 200 and 500 K/ps; PET-MAD-S 1.6 at about 300 K/ps), with springs to keep hot anions from pairing. The learned PET-MAD-S 1.6 annealed each briefly and kept whichever of 360 or more local disturbances, swaps of unlike atoms among them, lowered it, and r²SCAN relaxed it to about zero stress. Such a glass can still settle further, and a deposited film can be more porous, less pure or crystalline.", "atoms_in_a_cell": {"N": 56, "W": 56}, "in_r²SCAN_without_spin": {"density_g_cm3": 14.01, "one_cell's_rough_bulk_modulus_GPa": 280, "states_at_the_Fermi_level_per_eV_and_atom": 0.3, "mean_Bader_charges_e": {"N": -1.47, "W": 1.47}}}, "over_the_hops": {"on_W_sites": {"substitution_energy_eV": {"count": 4, "mean": {"r²SCAN": 0.93, "PBEsol": 1.25, "RPBE": 0.96}, "r²SCAN's_range": [0.31, 1.63], "r²SCAN's_standard_error": 0.27, "methods'_agreement_beyond_0.05_eV": {"on_each_member's_sign": {"agree": 4, "disagree": 0}, "on_each_pair's_order": {"agree": 6, "disagree": 0}}}, "binding_to_the_vacancy_eV": null, "barrier_eV": {"count": 1, "mean": {"r²SCAN": 0.07, "PBEsol": 0.08, "RPBE": 0.1}, "methods'_agreement_beyond_0.05_eV": {"on_each_member's_sign": {"agree": 1, "disagree": 0}}}, "activation_over_the_host's_own_atom_eV": null}}, "hops": [{"hop": 1, "cell": 1, "between_sites_of": "W", "no_barrier": "From both sites the guest relaxed to within 1 Å of one place, so it makes no hop between them.", "no_binding": "The guest's places with and without the vacancy are 2.4 Å apart, so the difference between two sites would count as binding.", "doubts": ["At the start, the guest lies over 1 Å from its place in the hop of the host's own atom."], "substitution_energy_eV": {"r²SCAN": 0.84, "PBEsol": 1.16, "RPBE": 0.78}, "barrier_of_the_host's_own_atom_eV": {"r²SCAN": 0.86, "PBEsol": 0.86, "RPBE": 0.79}, "vacancy's_formation_energy_with_no_guest_eV": {"PBEsol": 2.28, "RPBE": 1.37}, "in_r²SCAN": {"with_no_vacancy": {"distance_from_the_site_Å": 0.2, "neighbours": {"N": {"count": 2, "shortest_Å": 2.09, "mean_Å": 2.2}, "W": {"count": 8, "shortest_Å": 2.76, "mean_Å": 2.93}}, "charge_e": 0.61, "volume_Å³": 11.1, "moment_μB": 0.0}, "at_the_start": {"neighbours": {"N": {"count": 4, "shortest_Å": 1.98, "mean_Å": 2.08}, "W": {"count": 4, "shortest_Å": 2.83, "mean_Å": 2.96}}, "charge_e": 1.11, "volume_Å³": 10.2, "moment_μB": 0.0, "atoms_near": "N -1.08 -0.08 -1.66; N -1.55 0.45 1.28; N 1.13 1.51 -0.89; N 1.93 -0.90 0.49; W -1.00 -0.81 2.52; W 1.73 0.09 2.29; N -1.25 -2.60 -0.58; W 2.80 1.00 -0.15; N -1.34 2.60 -0.85; W 0.04 2.17 -2.30; N 0.25 1.19 3.02; N 1.76 -1.63 -2.22; W -2.62 1.21 -1.69; W 0.17 -1.08 -3.18; W 0.65 -3.20 -1.09; W 1.52 -2.60 1.73; W -2.54 2.30 0.81; W -2.38 -1.67 -2.00"}}}, {"hop": 2, "cell": 1, "between_sites_of": "W", "no_barrier": "From both sites the guest relaxed to within 1 Å of one place, so it makes no hop between them.", "no_binding": "The guest's places with and without the vacancy are 2.1 Å apart, so the difference between two sites would count as binding.", "doubts": ["At the start, the guest lies over 1 Å from its place in the hop of the host's own atom."], "substitution_energy_eV": {"r²SCAN": 0.96, "PBEsol": 1.23, "RPBE": 0.92}, "barrier_of_the_host's_own_atom_eV": {"r²SCAN": 0.85, "PBEsol": 0.78, "RPBE": 0.73}, "vacancy's_formation_energy_with_no_guest_eV": {"r²SCAN": 1.59, "PBEsol": 1.97, "RPBE": 1.27}, "in_r²SCAN": {"with_no_vacancy": {"distance_from_the_site_Å": 1.0, "neighbours": {"N": {"count": 2, "shortest_Å": 2.05, "mean_Å": 2.05}, "W": {"count": 8, "shortest_Å": 2.73, "mean_Å": 3.0}}, "charge_e": 0.76, "volume_Å³": 11.4, "moment_μB": 0.0}, "at_the_start": {"neighbours": {"N": {"count": 3, "shortest_Å": 1.94, "mean_Å": 2.04}, "W": {"count": 3, "shortest_Å": 2.79, "mean_Å": 2.94}}, "charge_e": 0.89, "volume_Å³": 12.0, "moment_μB": 0.0, "atoms_near": "N 0.03 -1.14 1.56; N 0.04 -1.44 -1.50; N -2.02 0.63 0.01; W -0.15 0.07 -2.79; N 2.32 0.44 1.67; W 0.47 2.80 -0.84; W 1.36 2.16 1.72; N -0.44 2.92 1.11; N -2.02 -2.44 0.03; W 3.08 1.29 0.02; W -2.16 2.56 0.09; W -0.09 -3.11 1.30; W -0.87 -0.93 3.23; N 0.32 2.24 -2.74; N -2.18 0.53 2.80"}}}, {"hop": 3, "cell": 2, "between_sites_of": "W", "no_binding": "The guest's places with and without the vacancy are 2.0 Å apart, so the difference between two sites would count as binding.", "doubts": ["At the start, the guest lies over 1 Å from its place in the hop of the host's own atom."], "barrier_eV": {"r²SCAN": 0.07, "PBEsol": 0.08, "RPBE": 0.1}, "end_over_start_eV": {"r²SCAN": -0.02, "PBEsol": 0.01, "RPBE": 0.05}, "substitution_energy_eV": {"r²SCAN": 0.31, "PBEsol": 0.63, "RPBE": 0.53}, "barrier_of_the_host's_own_atom_eV": {"r²SCAN": 1.75, "PBEsol": 1.77, "RPBE": 1.7}, "vacancy's_formation_energy_with_no_guest_eV": {"r²SCAN": 1.21, "PBEsol": 1.61, "RPBE": 0.85}, "log10_of_the_hop's_rate_per_s": {"100 °C": {"r²SCAN": 12.0, "PBEsol": 11.8, "RPBE": 11.5, "spread": 0.5}, "400 °C": {"r²SCAN": 12.6, "PBEsol": 12.6, "RPBE": 12.4, "spread": 0.2}}, "in_r²SCAN": {"with_no_vacancy": {"distance_from_the_site_Å": 0.5, "neighbours": {"N": {"count": 4, "shortest_Å": 1.96, "mean_Å": 2.05}, "W": {"count": 5, "shortest_Å": 2.87, "mean_Å": 2.99}}, "charge_e": 1.15, "volume_Å³": 9.7, "moment_μB": 0.0}, "at_the_start": {"neighbours": {"N": {"count": 4, "shortest_Å": 1.91, "mean_Å": 2.09}, "W": {"count": 3, "shortest_Å": 2.86, "mean_Å": 2.96}}, "charge_e": 1.11, "volume_Å³": 11.0, "moment_μB": 0.0, "atoms_near": "N -1.63 0.07 0.99; N 1.05 1.57 0.58; N -0.11 0.26 -2.17; N 1.68 -0.99 1.18; W 0.66 -1.63 -2.25; W 1.48 -2.51 -0.05; W 2.83 0.77 1.00; N -1.46 -1.78 -2.40; N -2.46 -2.25 0.12; N 2.46 -0.72 -2.19; W -2.79 -1.02 1.64; W 0.49 2.63 2.21; N -0.03 -3.43 0.56; W -1.98 0.36 -2.90; W 0.71 1.80 -2.99"}, "at_the_top": {"neighbours": {"N": {"count": 3, "shortest_Å": 1.87, "mean_Å": 1.93}, "W": {"count": 2, "shortest_Å": 3.12, "mean_Å": 3.15}}, "charge_e": 1.19, "volume_Å³": 10.9, "moment_μB": 0.0, "atoms_near": "N -1.29 -0.52 1.25; N 1.38 1.11 0.78; N 0.21 -0.22 -1.98; N -1.51 2.30 -0.02; N 2.03 -1.47 1.38; W 0.99 -2.12 -2.06; W -1.67 -0.14 -2.71; W 1.09 1.29 -2.86; W 0.85 2.17 2.41; N -1.12 -2.28 -2.19; W 3.14 0.25 1.20; W 2.24 2.49 -0.68; W 1.81 -2.95 0.16; W -2.48 -1.58 1.88; N -2.17 -2.78 0.34; N -3.24 -0.47 -1.36"}, "moving_most_across_the_top": "the guest", "at_the_end": {"neighbours": {"N": {"count": 4, "shortest_Å": 1.89, "mean_Å": 2.0}, "W": {"count": 4, "shortest_Å": 3.07, "mean_Å": 3.19}}, "charge_e": 1.22, "volume_Å³": 10.2, "moment_μB": 0.0}, "jump_Å": 1.18, "neighbours_left_behind": 4, "other_atoms_that_moved_over_1_Å": [], "band": [[0.0, 0.0], [0.0, 0.0], [0.0, 0.02], [0.0, 0.04], [0.2, 0.05], [0.5, 0.08], [0.6, 0.09], [0.8, 0.08], [1.1, 0.01], [1.2, 0.0]], "moved_with_spin": false, "rise_in_the_cell's_pressure_from_start_to_top_GPa": -0.02, "estimated_change_at_a_relaxed_volume_eV": {"barrier": 0.0}}}, {"hop": 4, "cell": 3, "between_sites_of": "W", "no_barrier": "From both sites the guest relaxed to within 1 Å of one place, so it makes no hop between them.", "no_binding": "The guest's places with and without the vacancy are 2.1 Å apart, so the difference between two sites would count as binding.", "doubts": ["At the start, the guest lies over 1 Å from its place in the hop of the host's own atom."], "substitution_energy_eV": {"r²SCAN": 1.63, "PBEsol": 1.97, "RPBE": 1.61}, "barrier_of_the_host's_own_atom_eV": {"r²SCAN": 1.4, "PBEsol": 1.37, "RPBE": 1.48}, "vacancy's_formation_energy_with_no_guest_eV": {"r²SCAN": 0.33, "PBEsol": 0.96, "RPBE": -0.12}, "in_r²SCAN": {"with_no_vacancy": {"distance_from_the_site_Å": 0.1, "neighbours": {"N": {"count": 5, "shortest_Å": 1.96, "mean_Å": 2.11}, "W": {"count": 5, "shortest_Å": 2.57, "mean_Å": 2.94}}, "charge_e": 1.11, "volume_Å³": 9.1, "moment_μB": 0.0}, "at_the_start": {"neighbours": {"N": {"count": 4, "shortest_Å": 1.95, "mean_Å": 2.03}, "W": {"count": 3, "shortest_Å": 3.01, "mean_Å": 3.1}}, "charge_e": 1.26, "volume_Å³": 9.6, "moment_μB": 0.0, "atoms_near": "N 1.20 -0.01 -1.54; N -1.73 0.31 -0.84; N 0.64 1.70 0.78; N 1.29 -0.76 1.68; N -1.48 -1.45 1.24; N 1.17 -2.68 -0.18; W 0.17 -2.43 1.77; W 2.42 0.96 1.66; W -3.12 -0.29 0.64; N -0.75 -2.11 -2.29; W 0.59 -0.84 -3.19; W -2.10 -0.50 -2.61; W 0.00 2.39 2.49; N -0.89 0.76 3.33; W 3.05 0.31 -1.77; W -2.62 2.06 -1.28; W 0.90 3.44 -0.33"}}}], "run_times": ["r²SCAN relaxations and elastic bands in our DFT code, for a hop into a vacancy, 6 runs (111 atoms): 17 to 55 s each on one H200.", "searches for lower electronic states, and single points in r²SCAN, PBEsol and RPBE, in our DFT code, 9 runs (111 to 112 atoms): 28 to 101 s each on one H200.", "a search for paths on the learned potential PET-MAD-S 1.6, 4 runs (111 atoms): 100 to 643 s each on 4 vCPUs (AMD EPYC).", "r²SCAN relaxations in our DFT code, of a guest on the host's site, 4 runs (112 atoms): 176 to 319 s each on 8 vCPUs (AMD EPYC).", "searches for lower electronic states, and single points in r²SCAN, PBEsol and RPBE, in our DFT code, 4 runs (112 atoms): 508 to 728 s each on 16 vCPUs (AMD EPYC).", "r²SCAN relaxations and elastic bands in our DFT code, for a hop into a vacancy, 2 runs (111 atoms): 125 to 197 s each on 16 vCPUs (AMD EPYC).", "r²SCAN relaxation of an element's crystal in our DFT code, 2 runs (1 to 2 atoms): 9 s each on 8 vCPUs (AMD EPYC).", "PBEsol relaxation of an element's crystal in our DFT code, 2 runs (1 to 2 atoms): 6 to 7 s each on 8 vCPUs (AMD EPYC).", "RPBE relaxation of an element's crystal in our DFT code, 2 runs (1 to 2 atoms): 7 to 8 s each on 8 vCPUs (AMD EPYC).", "searches for lower electronic states, and single points in r²SCAN, PBEsol and RPBE, in our DFT code, 2 runs (112 atoms): 30 to 36 s each on one H100."]}